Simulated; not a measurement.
{"formula": "CdSiP2", "space_group": "I-42d", "property": "the elastic constants, and the bulk, shear and Young's moduli", "method": {"name": "small strains, starting from the crystal as relaxed in LDA", "program": "our DFT code", "run_in": "LDA", "as_run": ["Our DFT code strained the relaxed crystal, in LDA."], "in_general": "The cell is strained slightly along each independent direction, its atoms are relaxed, and the elastic constants are read from the stresses, in the ground state's own method and magnetic order. The moduli are Hill's means for a dense polycrystal at 0 K. They say how a perfect crystal gives at first, and nothing of when it yields or breaks. Our DFT code, VASP or ABINIT gives the forces and stresses, and our own scripts fit the constants to them. Outside our DFT code they also relax the atoms, and they correct VASP's stress for its cutoff."}, "notes": ["Our DFT code strained the relaxed crystal, in LDA."], "values": {"bulk_modulus_in_GPa": 88, "shear_modulus_in_GPa": 43, "Young's_modulus_in_GPa": 110}, "structure": {"cell": {"a": 5.587, "c": 10.457}, "sites": [["Cd", "4a", 0, 0, 0], ["Si", "4b", 0, 0, 0.5], ["P", "8d", 0.2909, 0.25, 0.125]], "relaxed_in": "LDA", "starting_structure": "a calculated one from the Open Quantum Materials Database"}, "notes_on_the_results": {"notes": ["Elastic constants in GPa (atoms relaxed under strains of about 1%, x along a and y in the plane of a and b): C₁₁ = 131, C₁₂ = 66.1, C₁₃ = 70.8, C₃₃ = 117, C₄₄ = 57.1, C₆₆ = 56.1.", "A polycrystal, by Hill's mean: bulk modulus 88.1 GPa, shear modulus 42.8 GPa, Young's modulus 110 GPa, Poisson's ratio 0.29."]}, "run_times": {"this_calculation": ["Our DFT code, LDA relaxation in a fixed cell for the elastic constants, 5 runs (8 atoms, 147 k-points): from 8 s (2 steps) to 37 s (5 steps) on 4 vCPUs, summing to 2.2 min."]}}